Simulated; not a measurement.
{"formula": "AgNi2IrO6", "space_group": "R3", "property": "magnetic ground state among collinear orders", "method": {"name": "r²SCAN+U (U = 2.4 eV on Ni)", "program": "The DFT code, and the DFT code for spin–orbit coupling, in r²SCAN's locally collinear form", "known_error": "On oxides and halides with a U in our tests, it told rightly whether a magnet has a net moment or is an antiferromagnet in 158 of 184, missed measured ordered moments by 0.3 μB on average, and gave an order to 10 of 11 that really have none. Its competing phases and elements may have used any of our builds. Put on one zero, their energies agreed within 0.13 meV per atom in nine of ten, but about one magnetic run in fifty ended in another state."}, "notes": ["The moments are spins alone, and a site's is that within a sphere whose radius is about 0.4 of its atom's shortest bond. That holds only a third to three quarters of a 4d or 5d ion's spin.", "A label such as Ni1 counts that element's sites, in the structure's order.", "The values with spin–orbit coupling rest on a further run, with no atom moved and the spins started along c. All the others leave it out.", "Moments that are too large can reverse the polarisation's sign, as they do in iron.", "The magnetic orders were compared without spin–orbit coupling, which is strong on Ir, and can change which is lowest."], "caution": "Some of these results are doubtful; see the notes after them.", "structure": {"cell": {"a": 5.175, "c": 14.033}, "sites": [["Ag", "3a", 0, 0, 0], ["Ni", "3a", 0, 0, 0.2043], ["Ni", "3a", 0, 0, 0.7136], ["Ir", "3a", 0, 0, 0.5136], ["O", "9b", 0.0112, 0.3344, 0.1158], ["O", "9b", 0.0671, 0.7008, 0.2714]], "relaxed_in": "r²SCAN+U (U = 2.4 eV on Ni)", "starting_structure": "a calculated one from the Alexandria database"}, "values": {"magnetic_order": "ferrimagnetic", "kind_of_order_is_decided_in_this_method": false, "net_moment_μB_per_formula_unit": 2.11, "magnetisation_T": 0.23, "site_moments_μB": {"Ag": 0.05, "Ni1": 1.61, "Ni2": 1.6, "Ir": -0.68, "O1": -0.1}, "spin_polarisation_at_fermi_level_percent": -52, "with_spin_orbit": {"sizes_of_spin_moments_μB": {"Ni": 1.62, "Ir": 0.57}, "net_spin_moment_μB_per_formula_unit": 2.39}, "without_it_on_the_same_k_points": {"sizes_of_spin_moments_μB": {"Ni": 1.61, "Ir": 0.71}, "net_spin_moment_μB_per_formula_unit": 2.05}, "list_of_orders": [{"order": "the ground state's order (spins opposed in all of the Ir–Ni2 pairs at 2.81 Å, all of the Ir–Ni1 pairs at 3.01 Å, all of the Ir–Ni2 pairs at 3.53 Å and none of the Ni1–Ni2 pairs at 3.88 Å)", "energy_meV_per_magnetic_atom": 0}, {"order": "spins opposed in none of the Ir–Ni2 pairs at 2.81 Å, all of the Ir–Ni1 pairs at 3.01 Å, all of the Ir–Ni2 pairs at 3.53 Å and all of the Ni1–Ni2 pairs at 3.88 Å", "energy_meV_per_magnetic_atom": 3.2}, {"order": "spins opposed in all of the Ir–Ni2 pairs at 2.81 Å, none of the Ir–Ni1 pairs at 3.01 Å, all of the Ir–Ni2 pairs at 3.53 Å and all of the Ni1–Ni2 pairs at 3.88 Å", "energy_meV_per_magnetic_atom": 10.2}]}, "ground_state": {"method": "r²SCAN+U", "program": "The DFT code, and the DFT code for spin–orbit coupling, in r²SCAN's locally collinear form", "energy_above_hull_meV_per_atom": 86}, "notes_on_the_results": {"notes": ["By their coarse meshes of k-points, the list's energies can be several meV off.", "The polarisation is averaged over about 0.1 eV, and is negative since it favours the minority spin.", "In a separate calculation of its elastic constants at 0 K, a strain lowered the structure's energy, so it came out mechanically unstable. These values are for it undistorted.", "The magnetic order is undecided, since the lowest states are too close to rank with confidence. One of them has opposed spins and no net moment, and the values are for another. Spins are opposed in all of the Ir–Ni2 pairs at 2.81 Å and in all of the Ir–Ni1 pairs at 3.01 Å. The pairs that O bridges at over 140° are Ni–O–Ni at 3.88 Å (141°), all parallel.", "This is the lowest state found from 12 collinear starts. The list's distances and energies, per Ni or Ir atom, are from rougher runs with fewer k-points, on the structure relaxed from parallel spins. Some spins of a parallel start turned over by themselves, so there is no relaxed parallel state to compare with. The list leaves out further states, from +35 up.", "The electrons with a U may settle in several states, and this is the lowest that a search found in this cell.", "It isn't a half-metal: the minority spin has a gap of 0.20 eV, but the Fermi level lies 0.29 eV above it.", "The crystal comes out as a metal with its U, which suits insulators: a U favours moments, and an order of charges or orbitals that would open a gap can be missed.", "That build's U acts on slightly different orbitals, and its runs started from the ground state's moments, but not from its filling of the orbitals. Of the runs with and without the coupling, the DFT code warned, as it usually does for a metal with a U, that a state with another order of spins, orbitals or charges may be lower and have a gap.", "With spin–orbit coupling, Ir's spin density can point many ways within each atom, and r²SCAN has no unique form for that. The run with it takes the locally collinear form, which follows the spin's direction at each point. The gap and Ir's spin can depend strongly on that choice, and on the code. The projected form, which is the DFT code's default and takes only the spin along one axis, tends to give narrower gaps, and the multicollinear form wider ones. None is known to be the most accurate.", "The integral of the spin density's size, whatever its direction, is 4.77 μB per formula unit with the coupling and 5.03 without it."]}}